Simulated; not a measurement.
{"formula": "RbMnHP3O10", "space_group": "C2", "property": "refractive index and optical absorption", "method": {"name": "r²SCAN+U by independent particles, moved to HSE06's gap, without excitons, local fields, phonons or spin–orbit coupling", "program": "dft", "known_error": "We have no test on magnets, and in our tests on 54 other crystals with direct gaps over 1.2 eV, it missed the refractive index measured below the gap by 3% on average."}, "notes": ["The onsets share the error of HSE06's gap. In our tests on 44 magnetic insulators of 3d metals, HSE06 missed the measured gap, mostly an edge of absorption, by 0.7 eV on average, and was usually too wide.", "The remaining notes are on the crystal's structure and ground state.", "In our tests on oxides, the gap in r²SCAN with a U missed measured ones by 0.5 eV on average, and was about as often too wide as too narrow.", "r²SCAN+U can choose the wrong magnetic order, or give one to a crystal that really has none."], "caution": "Some of these results are doubtful; see the notes after them.", "values": {"refractive_index_at_long_wavelengths": 1.6, "electronic_permittivity": 2.55, "refractive_index_at_589_nm": 1.62, "refractive_index_at_589_nm_by_polarisation": {"nearly perpendicular to the bc plane": 1.55, "along b": 1.65, "at 7° from c": 1.67}, "birefringence_at_long_wavelengths": 0.097, "birefringence_at_589_nm": 0.12, "abbe_number": 26, "onset_of_direct_absorption_at_1_per_μm_eV": 3.24, "onset_above_band_gap_eV": 0.39, "onset_of_direct_absorption_at_10_per_μm_eV": 6.58, "direct_absorption_at_589_nm_per_μm": 0, "efficiency_of_an_ideal_solar_cell_0.5_μm_thick_by_direct_absorption_percent": 2.9}, "structure": {"cell": {"a": 12.282, "b": 8.573, "c": 8.877, "beta": 107.04}, "sites": [["Rb", "4c", 0.2366, 0, 0.2634], ["Mn", "2a", 0, 0.3347, 0], ["Mn", "2b", 0, 0.8438, 0.5], ["H", "2a", 0, 0.7545, 0], ["H", "2b", 0, 0.2625, 0.5], ["P", "4c", 0.0303, 0.6215, 0.2291], ["P", "4c", 0.073, 0.1273, 0.7344], ["P", "4c", 0.235, 0.4368, 0.2885], ["O", "4c", 0.0071, 0.9968, 0.3459], ["O", "4c", 0.0308, 0.6808, 0.657], ["O", "4c", 0.0409, 0.492, 0.8705], ["O", "4c", 0.0495, 0.1718, 0.8862], ["O", "4c", 0.0641, 0.7478, 0.1311], ["O", "4c", 0.0751, 0.2613, 0.6228], ["O", "4c", 0.1474, 0.5488, 0.3403], ["O", "4c", 0.1703, 0.3266, 0.1647], ["O", "4c", 0.1872, 0.8713, 0.5636], ["O", "4c", 0.1998, 0.0565, 0.7935]], "relaxed_in": "r²SCAN+U (U = 1.7 eV on Mn)", "starting_structure": "a calculated one from the Materials Project"}, "ground_state": {"method": "r²SCAN+U", "program": "dft", "energy_above_hull_meV_per_atom": 0, "magnetic_order": "ferromagnetic", "kind_of_order_is_decided_in_this_method": false}, "notes_on_the_results": {"notes": ["Every transition is moved up by 1.63 eV, which makes the least direct gap 2.87 eV, as in HSE06. The band gap in HSE06 is 2.85 eV, and without phonons nothing is absorbed between the two.", "The transition across r²SCAN+U's least direct gap, at Γ, is forbidden or nearly so: its Kane energy 2|p|²/m is under 0.01 eV. No transition at that point up to 3.0 eV higher has a mean Kane energy of 1 eV.", "Direct absorption that is under 1 per μm, but can still matter in a thick piece, begins at the least direct gap of 2.87 eV.", "Some polarisation reaches 1 per μm at 3.16 eV, and at 6.57 eV all of them do, a spread of 3.40 eV. The first polarisation lies nearly perpendicular to the ab plane and the last nearly perpendicular to the bc plane, 80° apart.", "Up to 10 eV, the mean ε₂, smoothed by 0.1 eV, has peaks of 0.49 at 4.4 eV and 0.95 at 8.2 eV.", "Sunlight (AM1.5G) offers 2.8 mA/cm² above the band gap of 2.85 eV, of which a film 500 nm thick on a mirror, with no reflection at its front, absorbs 1.3. With only the radiative loss of a perfect absorber with that gap, a film's efficiency would be 2.9%. That is as uncertain as the absorption near the edge.", "The shift exceeds the gap that it corrects, so the strength of the absorption near the edge is uncertain. Where that absorption is strong, the index is uncertain too, even at long wavelengths. In a magnet one shift for all transitions is crude, and those within an ion's own shell, which colour many such crystals, are missing.", "The remaining notes are on the crystal's structure and ground state.", "The magnetic order is undecided, since the lowest states are too close to rank with confidence.", "The gap depends on the order: in r²SCAN+U and on the same k-points, another state, with opposed spins and no net moment, has a gap that is 0.08 eV wider."]}, "run_times": {"this_property": ["HSE06 single point with band energies (32 atoms, 18 k-points, bands at 4 k-points, spin-polarised): 83 s on 16 vCPUs (AMD EPYC).", "r²SCAN+U single point with independent-particle optics (32 atoms, 96 k-points, 48-point k-mesh for the optics, 210 bands, k·p interpolation between the k-points, spin-polarised): 2.2 min on 16 vCPUs (AMD EPYC).", "r²SCAN+U single point with independent-particle optics (32 atoms, 96 k-points, 1 k-point for the optics, 51 empty bands, spin-polarised): 2.2 min on 16 vCPUs (AMD EPYC).", "Together these used 93 vCPU-minutes."]}}